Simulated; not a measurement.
{"formula": "Ca6Ag5Al", "space_group": "Immm", "property": "orbital make-up of the electronic states", "method": {"name": "r²SCAN, with Löwdin's projections of the states", "program": "our DFT code", "known_error": "In our tests on 61 crystals, our DFT code and VASP agreed within 0.05 eV on a centre and 1 point on a share nine times in ten, but another choice of orbitals often changes a share by 10 to 60% of itself, and typically moves a centre by 0.1 eV, or by 0.3 for an early metal's d and 0.7 for a metal's p."}, "notes": ["Our DFT code projects the states on free atoms' orbitals, made orthogonal by Löwdin's method, and our own script averages over energy, so counts and shares are approximate.", "A shell's centre is the mean energy of the middle 80% of its filled states, over all its element's atoms, and its marks are the means around their 10% and 90% points. Its count includes its share of the bonds, so a formally empty shell has one too.", "Energies are from the Fermi level, and states are counted down to −12 eV, or −17 for Al 3p. A shell may have gaps between its marks, so its centre is a mean and needn't be a level. Weight in a distant band can pull a mark far out, and the centre too.", "Densities of states are of both spins, and are converged to about 5%, except beside narrow peaks and in dips. Those at the Fermi level are averaged over about 0.1 eV, so beside a steep edge they take in its tail.", "The rest of the states lies in shells that aren't named, such as most elements' outer s, or in no orbital, as between the atoms. Most metals' empty p shells aren't projected on, so their neighbours' counts and shares take in part of that weight.", "The empty d shell of Ca is projected on for the shares, and not for the counts.", "The d shell of Ca is wide enough to take in part of the neighbours' states, so its weight at the Fermi level can be too high."], "structure": {"cell": {"a": 5.201, "b": 7.399, "c": 15.694}, "sites": [["Ca", "4g", 0, 0.2489, 0], ["Ca", "8l", 0, 0.2499, 0.3323], ["Ag", "2b", 0, 0.5, 0.5], ["Ag", "4i", 0, 0, 0.1661], ["Ag", "4j", 0.5, 0, 0.3386], ["Al", "2c", 0.5, 0.5, 0]], "relaxed_in": "r²SCAN", "starting_structure": "a calculated one from the Alexandria database"}, "values": {"filled_shells": {"Ag 4d": {"electrons_per_atom": 9.9, "centre_eV": -4.97, "lower_mark_eV": -5.2, "upper_mark_eV": -4.7}, "Al 3p": {"electrons_per_atom": 3.4, "centre_eV": -1.22, "lower_mark_eV": -3.6, "upper_mark_eV": -0.2}}, "states_at_the_fermi_level_per_eV_per_atom": 0.64, "mean_states_per_eV_per_atom_in_ranges_from_the_fermi_level": {"−1.5 to 0 eV": 0.42, "−0.3 to 0 eV": 0.62, "0 to 0.3 eV": 0.62, "0 to 1.5 eV": 0.55}, "shares_at_the_fermi_level_percent": {"Ca 3d": 48, "Al 3p": 11, "Ag 4d": 2, "the rest": 39}, "states_at_the_fermi_level_per_eV_per_atom_of_its_element": {"Ca 3d": 0.61, "Ag 4d": 0.032, "Al 3p": 0.87}}, "ground_state": {"method": "r²SCAN", "program": "our DFT code", "energy_above_hull_meV_per_atom": 43, "magnetic_order": "none"}, "notes_on_the_results": {"notes": ["Within 1.5 eV of the Fermi level the density of states, per eV and atom and averaged over about 0.1 eV, is highest (0.68) at +0.30 eV. Within 1.5 eV of the Fermi level it is lowest (0.24) at −1.45 eV."]}, "run_times": {"this_property": ["Our DFT code, r²SCAN single point with density of states, 2 runs (12 atoms, 7×7×7 k-mesh, 13×13×13 k-mesh for the density of states): 37 to 52 s each on 16 vCPUs (AMD EPYC).", "Of these, the runs added for the analysis of the shells (methods run: r²SCAN) used 14 vCPU-minutes.", "Of these, the runs added for the analysis of the Fermi level (methods run: r²SCAN) used 9.9 vCPU-minutes.", "A calculation may also rest on runs that weren't added for it."]}}